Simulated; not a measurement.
{"formula": "Ce2AcCuN4", "space_group": "Cmcm", "property": "spin–orbit splittings at the band edges", "method": {"name": "r²SCAN with spin–orbit coupling", "program": "dft", "known_error": "In our tests on 11 semiconductors with no atom heavier than tellurium, r²SCAN's split-off energies were typically 5% under the measured ones (in Carrier and Wei, arXiv:cond-mat/0403409), while its gaps are usually too narrow, and its spin splittings have had only one test against measurement (Sakano et al., arXiv:1205.3005)."}, "notes": ["The bands, and so the gap, were made self-consistent with spin–orbit coupling, with no atom moved.", "The crystal has an inversion, which with time reversal keeps every level twofold, so no band's spins are split.", "Coordinates of k are in the reciprocal axes of the conventional cell.", "The remaining notes are on the crystal's structure and ground state.", "The gap in r²SCAN is typically 20 to 30% too narrow, by our tests."], "structure": {"cell": {"a": 3.596, "b": 11.742, "c": 11.725}, "sites": [["Ce", "8f", 0, 0.3674, 0.0572], ["Cu", "4c", 0, 0.8347, 0.25], ["Ac", "4c", 0, 0.1015, 0.25], ["N", "4a", 0, 0, 0], ["N", "4c", 0, 0.4392, 0.25], ["N", "8f", 0, 0.2631, 0.6107]], "relaxed_in": "r²SCAN", "starting_structure": "a calculated one from the Alexandria database"}, "values": {"r²SCAN_gap_without_the_coupling_eV": 1.23, "r²SCAN_gap_with_the_coupling_eV": 1.18, "valence_top_at": "Γ", "conduction_bottom_at": "near k = (0, 0.62, 0)", "valence_spin_splitting_meV": 0, "valence_spin_splitting_coefficient_α_eV_Å": 0, "conduction_spin_splitting_meV": 0, "conduction_spin_splitting_coefficient_α_eV_Å": 0}, "ground_state": {"method": "r²SCAN", "program": "dft", "energy_above_hull_meV_per_atom": 0, "magnetic_order": "none"}, "notes_on_the_results": {"notes": ["Without the coupling, neither edge is a threefold level that lies clear of the other bands, so no split-off energy is given."]}, "run_times": {"this_property": ["r²SCAN+SOC single point with band energies (16 atoms, 48 k-points, with a search for the band edges over many further k-points): 6.1 min on 16 vCPUs (Intel Xeon)."]}}